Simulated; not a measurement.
{"formula": "CuN2F2", "space_group": "C2/m", "property": "Bader charges", "method": {"name": "r²SCAN+rVV10, with Bader's analysis of the density", "program": "our DFT code", "known_error": "In our tests on over 100 crystals, our DFT code's and VASP's mean charges of an element differed by 0.01 e in the median, and by about 0.3 e at most, in perchlorates, where our DFT code's match a calculation with all the electrons."}, "notes": ["A Bader charge is not an oxidation state: in a salt it's usually smaller, and in an alloy it also counts how the atoms share the space.", "Our own script averages the atoms' charges, and gives any maximum of the density on a bond between two like atoms of a non-metal or metalloid to those atoms.", "The remaining notes are on the crystal's structure and ground state.", "Without a U, the gap in r²SCAN+rVV10 of a compound with moments on an open d shell can be several times too narrow.", "r²SCAN+rVV10 can choose the wrong magnetic order, or give one to a crystal that really has none."], "structure": {"cell": {"a": 6.167, "b": 2.944, "c": 7.69, "beta": 101.22}, "sites": [["Cu", "2a", 0, 0, 0], ["N", "4i", 0.0214, 0, 0.4343], ["F", "4i", 0.3351, 0, 0.8794]], "relaxed_in": "r²SCAN+rVV10", "starting_structure": "a calculated one from the Alexandria database"}, "values": {"mean_charges_e": {"Cu": 1.39, "N": 0.0, "F": -0.7}, "mean_basin_volumes_Å3": {"Cu": 9.9, "N": 15.5, "F": 13.8}}, "ground_state": {"method": "r²SCAN+rVV10", "program": "our DFT code", "energy_above_hull_meV_per_atom": 73, "magnetic_order": "antiferromagnetic"}, "run_times": {"this_property": ["Our DFT code, r²SCAN+rVV10 single point with Bader charges (20 atoms, 200 k-points, spin-polarised): 53 s on 16 vCPUs (AMD EPYC)."]}}